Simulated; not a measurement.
{"material": "amorphous Ta₅₈Ge₃₀Zr₁₂ oxide", "family": "optical oxide films and glasses", "design": {"base": "Ta", "second": "Ge", "second_percent": 30, "third": "Zr", "third_percent": 12, "fourth": null, "fourth_percent": 0}, "nominal_atomic_percent": {"Ge": 9.12, "O": 69.6, "Ta": 17.63, "Zr": 3.65}, "method": "One cell of this glass, which learned potentials quenched from the melt and DFT then relaxed. One cell's values scatter about the glass's. Springs kept the hot anions from pairing. So fast a quench leaves more disorder than a real glass has, and the composition may really crystallise or unmix. VASP then calculated the cells in r²SCAN+rVV10 at one k-point, without spin. A cell counts as relaxed if no force is over 0.15 eV/Å. A learned potential proposes how the ions follow a strain or a field, and directions in which it slides are pinned. That can leave one cell's modulus a fifth too high. The moduli are Voigt's averages, an upper bound. Neighbours are counted within 1.32 times the cation's usual distance to its three nearest anions, and their means are over the cations. The mean bond length averages each kind of bond's median. The formation energy is from the elements' crystals and molecules, whose runs had their own cutoff and k-meshes, with no correction. The electrons' responses are plain r²SCAN's. The spectrum is of independent electrons on a finer mesh, with the empty bands raised by HSE06's shift. Tauc's line is fitted where α is 30,000 to 200,000 per cm, and no gap is given where it ends well below the cells' lowest transitions. The index is at 633 nm, from ε∞ in a finite field, with that spectrum's dispersion.", "check_against_measurements": {"summary": "Against measurements on dense films and bulk glasses of oxides and oxynitrides, this method's mean error, and its root-mean-square error in a change, were: density 1% low and 5% (45 cases); Young's modulus 18% low and 21% (29 cases); index 1% high and 3% (34 cases); dielectric constant κ 3% low and 37% (76 cases); Tauc gap 13% low and 23% (31 cases, and 1 with no value). Over amorphous materials of all sorts, they were 1% high and 2% for 50 bond lengths, and 1% high and 13% for 53 coordination numbers. No formation energy or thermal conductivity was compared.", "properties": {"density": {"bar": "met", "least_change_taken_as_resolved": "12%"}, "Young's modulus": {"bar": "missed, with an error in a change of 21% (23% among films), against a bar of 11% and 64% for predicting no change", "least_change_taken_as_resolved": "26%"}, "refractive index": {"bar": "missed, with an error in a change of 4.1% among films, against a bar of 3.5% and 19% for predicting no change", "least_change_taken_as_resolved": "7%"}, "dielectric constant κ": {"bar": "missed, with an error in a change of 37% (45% among films), against a bar of 15% and 90% for predicting no change", "least_change_taken_as_resolved": "57%"}, "Tauc gap": {"bar": "missed, with an error in a change of 23%, against a bar of 9% and 39% for predicting no change", "least_change_taken_as_resolved": "26%"}, "mean bond length": {"bar": "missed, with an error in a change of 2.7% among films, against a bar of 2% and 22% for predicting no change", "least_change_taken_as_resolved": "4%"}, "mean coordination number": {"bar": "missed, with an error in a change of 13% (15% among films), against a bar of 10% and 69% for predicting no change", "least_change_taken_as_resolved": "17%"}}}, "atoms_in_the_cell": {"Ge": 9, "O": 71, "Ta": 18, "Zr": 4}, "density_g_per_cm3": 6.038, "youngs_modulus_gpa": 62.799, "mean_coordination": 5.194, "mean_bond_length_angstrom": 1.915, "formation_energy_ev_per_atom": -2.707, "static_dielectric_constant": 13.715, "refractive_index": 1.958, "tauc_gap_ev": 4.874, "bulk_modulus_gpa": 50.263, "shear_modulus_gpa": 24.307, "electronic_dielectric_constant": 3.7, "hse06_gap_between_levels_at_gamma_ev": 4.584, "failures": [], "structure_from_the_learned_potential": {"cubic_cell_side_angstrom": 11.491, "positions_angstrom": {"Ge": [[6.516, 7.27, 7.778], [9.374, 8.747, 4.779], [3.813, 10.151, 9.972], [3.743, 1.785, 10.119], [0.424, 2.133, 5.143], [4.278, 2.254, 2.683], [7.237, 2.179, 3.203], [7.799, 11.404, 7.318], [6.976, 9.423, 9.892]], "O": [[1.22, 6.899, 8.981], [1.868, 4.275, 7.965], [5.151, 6.2, 7.484], [0.146, 7.465, 11.459], [3.358, 5.469, 0.783], [7.677, 10.102, 8.458], [2.872, 3.001, 10.965], [7.779, 8.341, 4.145], [5.857, 10.183, 3.21], [9.385, 8.07, 6.379], [0.225, 6.606, 6.453], [0.823, 4.755, 10.907], [6.298, 0.867, 7.466], [5.466, 10.047, 10.434], [9.035, 6.435, 2.058], [7.918, 3.184, 11.238], [3.908, 3.988, 2.81], [1.149, 9.319, 5.666], [4.737, 8.309, 4.348], [11.175, 3.112, 9.183], [0.743, 0.543, 4.511], [7.668, 1.425, 1.727], [7.837, 3.933, 3.182], [10.64, 2.938, 0.634], [2.886, 8.726, 10.129], [5.515, 1.676, 10.084], [9.043, 5.586, 4.742], [0.027, 1.867, 6.803], [8.315, 2.957, 8.683], [3.077, 7.73, 6.862], [7.944, 9.574, 11.295], [6.785, 7.738, 9.412], [1.292, 1.228, 0.757], [10.069, 9.186, 1.433], [4.872, 10.672, 5.746], [3.837, 9.993, 1.274], [5.621, 1.943, 3.797], [6.224, 7.721, 1.992], [6.152, 8.374, 6.504], [3.374, 7.4, 2.34], [1.513, 3.848, 2.052], [3.481, 1.933, 8.347], [0.83, 6.293, 2.506], [8.922, 0.638, 10.591], [1.321, 10.055, 0.087], [1.332, 10.172, 2.695], [9.975, 10.424, 4.745], [9.269, 0.757, 7.514], [3.259, 0.187, 10.763], [10.321, 5.631, 8.602], [10.817, 8.295, 3.81], [5.871, 3.651, 8.115], [5.665, 4.498, 10.551], [10.709, 9.734, 10.222], [10.106, 0.324, 1.283], [5.073, 2.524, 1.113], [4.27, 4.28, 6.138], [7.484, 3.503, 5.886], [3.21, 0.915, 2.561], [2.879, 5.93, 4.455], [7.591, 10.683, 5.735], [10.821, 3.06, 4.157], [8.486, 1.788, 4.354], [3.54, 1.527, 5.965], [6.165, 5.239, 1.771], [6.076, 5.801, 4.9], [1.779, 3.249, 5.296], [0.821, 9.291, 8.383], [3.773, 10.67, 8.286], [9.887, 3.912, 6.564], [7.645, 5.937, 7.326]], "Ta": [[4.884, 4.418, 0.792], [9.644, 10.383, 0.09], [2.541, 5.635, 2.606], [1.293, 7.986, 7.143], [9.998, 2.521, 7.902], [0.321, 10.215, 4.298], [4.738, 8.698, 2.384], [2.915, 3.209, 6.775], [6.271, 9.593, 4.915], [9.088, 3.625, 4.709], [0.537, 5.084, 9.128], [6.237, 4.638, 6.58], [1.047, 3.106, 0.497], [9.1, 1.815, 0.516], [2.255, 11.141, 1.325], [6.725, 3.098, 9.781], [0.896, 8.695, 10.279], [4.521, 0.386, 7.072]], "Zr": [[9.758, 6.126, 6.693], [4.273, 6.742, 5.557], [10.743, 7.357, 1.847], [7.374, 6.215, 3.066]]}}, "structure_relaxed_by_dft": {"cubic_cell_side_angstrom": 11.417, "positions_angstrom": {"Ge": [[6.551, 7.236, 7.64], [9.172, 8.755, 4.742], [3.953, 10.007, 10.31], [3.835, 1.792, 10.146], [0.426, 2.132, 4.951], [4.182, 2.133, 2.845], [6.936, 2.155, 2.88], [7.705, 0.109, 7.157], [7.109, 9.465, 9.873]], "O": [[1.093, 6.912, 8.857], [1.815, 4.321, 7.762], [5.111, 6.172, 7.43], [0.33, 7.366, 0.096], [3.239, 5.415, 0.876], [7.482, 10.479, 8.517], [3.202, 3.018, 11.21], [7.597, 8.335, 4.046], [5.628, 10.232, 3.091], [9.166, 8.019, 6.319], [0.144, 6.63, 6.354], [0.963, 4.765, 10.743], [6.188, 1.062, 7.242], [5.598, 9.667, 10.733], [8.886, 6.398, 1.969], [8.059, 3.091, 11.246], [3.767, 3.85, 2.794], [1.081, 9.301, 5.477], [4.639, 8.331, 4.234], [11.219, 3.075, 9.105], [0.618, 0.521, 4.333], [7.759, 1.215, 1.654], [7.635, 3.883, 3.04], [10.631, 3.056, 0.738], [2.809, 8.721, 10.186], [5.604, 1.603, 10.144], [8.84, 5.49, 4.621], [0.347, 2.062, 6.719], [8.372, 2.804, 8.687], [3.017, 7.763, 6.828], [8.199, 9.709, 11.172], [7.027, 7.832, 9.187], [1.277, 1.352, 0.571], [10.118, 9.145, 1.451], [4.77, 10.566, 5.808], [3.61, 9.874, 0.979], [5.509, 1.769, 3.944], [6.099, 7.743, 1.902], [6.03, 8.284, 6.347], [3.246, 7.395, 2.351], [1.405, 3.878, 2.153], [3.467, 1.927, 8.422], [0.74, 6.27, 2.734], [9.399, 0.637, 10.487], [0.841, 10.225, 11.318], [1.289, 10.057, 2.522], [9.795, 10.41, 4.62], [9.283, 0.835, 7.147], [3.267, 0.221, 10.791], [10.202, 5.48, 8.435], [10.615, 8.215, 3.803], [6.014, 3.77, 8.269], [5.731, 4.394, 10.709], [10.481, 9.164, 9.936], [10.316, 0.302, 1.385], [5.428, 2.478, 1.529], [4.249, 3.81, 6.237], [7.359, 3.402, 5.887], [3.087, 0.858, 2.442], [2.955, 5.844, 4.52], [7.479, 10.62, 5.674], [10.624, 2.978, 4.063], [8.194, 1.752, 4.147], [3.078, 1.157, 6.159], [5.904, 5.306, 1.893], [5.945, 5.704, 4.904], [1.883, 3.147, 4.937], [0.947, 9.36, 8.262], [4.173, 10.559, 8.585], [9.786, 3.82, 6.418], [7.596, 5.866, 7.207]], "Ta": [[4.748, 4.32, 0.912], [10.022, 10.295, 11.409], [2.458, 5.622, 2.707], [1.229, 8.058, 6.985], [9.999, 2.526, 7.801], [0.195, 10.121, 4.083], [4.622, 8.689, 2.255], [2.651, 2.977, 6.669], [6.115, 9.625, 4.801], [8.837, 3.465, 4.595], [0.514, 5.031, 8.958], [6.07, 4.513, 6.561], [1.073, 3.246, 0.516], [9.269, 1.711, 0.595], [2.076, 11.144, 1.159], [6.802, 3.056, 9.862], [0.872, 8.519, 10.128], [4.44, 0.332, 7.191]], "Zr": [[9.629, 6.047, 6.514], [4.296, 6.85, 5.558], [10.643, 7.271, 1.848], [7.286, 6.169, 3.067]]}}, "run_times": ["melt and quench on the learned potential PET-MAD-S 1.6 (with VASP's single points, to correct its pressure), 6 runs (99 to 102 atoms): 4,081 to 6,289 s each on 4 vCPUs (AMD EPYC, Intel Xeon).", "r²SCAN+rVV10 relaxation in VASP, 6 runs (99 to 102 atoms): 993 to 4,193 s each on 16 vCPUs (AMD EPYC, Intel Xeon).", "r²SCAN response to a field in VASP, 4 runs (99 to 102 atoms): 1,382 to 4,210 s each on 16 vCPUs (AMD EPYC, Intel Xeon).", "r²SCAN+rVV10 force constants in VASP, 4 runs (99 to 102 atoms): 1,152 to 1,850 s each on 16 vCPUs (AMD EPYC, Intel Xeon).", "r²SCAN+rVV10 elastic constants in VASP, 6 runs (99 to 102 atoms): 1,575 to 2,737 s each on 16 vCPUs (AMD EPYC, Intel Xeon).", "HSE06 levels in VASP, 4 runs (99 to 102 atoms): 252 to 386 s each on 16 vCPUs (AMD EPYC).", "r²SCAN optical spectrum in VASP, 4 runs (99 to 102 atoms): 554 to 707 s each on 16 vCPUs (AMD EPYC, Intel Xeon)."]}